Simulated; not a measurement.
{"material": "amorphous Zn₆₅In₂₅Sn₁₀ oxide", "nominal_atomic_percent": {"In": 11.24, "O": 55.06, "Sn": 4.49, "Zn": 29.21}, "how_its_cells_were_made": "The learned potential PET-MAD-S 1.6 cooled 6 melts of about 99 atoms (starting temperature 2700 to 3300 K) at 60 to 650 K/ps, with its pressure corrected to DFT's, to 45% of their starting temperature, and then to 300 K in a few ps. VASP, in r²SCAN+rVV10 without spin, then relaxed each glass's atoms and volume at 0 K. Springs kept the hot anions from pairing. So fast a quench leaves more disorder than a real glass has, and the composition may really crystallise or unmix.", "cells": 6, "density": {"method": "The volume that VASP's r²SCAN+rVV10 gave after the learned potential's quench.", "known_error": "It was 4% from the measured density (root mean square) in 45 oxide glasses and dense films.", "g_per_cm3": 6.19}, "thermal_conductivity": {"method": "Calculated by the harmonic theory of Allen and Feldman, in r²SCAN+rVV10 without spin, by our plane-wave PAW DFT code. That relaxed each cell's atoms again at its volume, to 0.003 eV/Å, and found its force constants by perturbation theory, at 500 eV and Γ. They were interpolated to 4×4×4 wavevectors, with the long-ranged forces of the Born charges. A mode's diffusivity sums its couplings to the others by the heat flux, and we gave that sum's delta function a Gaussian's standard deviation of 0.92 to 1 meV, which is four spacings of the lower half of the modes. The modes have Bose–Einstein statistics, and the structure is frozen at every temperature. Anharmonicity, the long free paths of sound waves, any electrons' heat and a film's interfaces are left out.", "known_error": "It usually reads low, and it failed its check on films. For about 55 bulk oxide glasses at room temperature, it gave a median 0.8 of the measured value, and 0.65 to 1.1 for eight in ten. About a quarter of those were measured as diffusivities, which we multiplied by our own heat capacities. For 19 oxide and nitride films the median was 0.8 too, but that range was 0.5 to 1.6, and it predicted the changes between one laboratory's films no better than assuming none. In–Zn and In–Ga–Zn oxides read 0.45 to 0.75, and no oxide of Hf or Zr could be checked. Other temperatures are nearly unchecked, and the cold values can be much lower still, as Si₃N₄'s was at 100 K.", "numerical_tests": "In tests on three to fourteen oxide cells each, other k-points, a higher cutoff or HSE06 moved the value at 300 K by under 2%. Twice the atoms moved Al₂O₃'s by 2%, and SiO₂'s by −1 ± 8%. VASP's force constants, with our own sum, agreed within 3% in two cells.", "cautions": ["Some of these results are doubtful; see the notes after them."], "at_300_k_w_per_m_k": 0.805, "its_standard_error_over_the_cells": 0.01, "by_cell_at_300_k_w_per_m_k": {"1": 0.853, "2": 0.782, "3": 0.833, "4": 0.781, "5": 0.773, "6": 0.807}, "thermal_diffusivity_at_300_k_mm2_per_s": 0.301, "by_temperature_w_per_m_k": {"100 K": 0.468, "150 K": 0.606, "200 K": 0.7, "250 K": 0.762, "300 K": 0.805, "400 K": 0.856, "500 K": 0.883, "600 K": 0.899}, "notes_on_the_results": {"cautions": ["In cell 2, the Bragg reflections are near or over our limit for a glass, so there may be some crystalline order."]}}, "minimum_thermal_conductivity": {"method": "Cahill and Pohl's formula, for comparison, with the speeds of sound from Voigt's averages of VASP's r²SCAN+rVV10 elastic constants. For those a learned potential proposed how the ions follow a strain.", "known_error": "For about 75 oxides and nitrides, the value at 300 K was a median 1.0 times the measured one, and 0.7 to 1.6 for eight in ten. Such cells' Young's moduli average about a fifth under the measured ones, so the speeds are probably a tenth low.", "longitudinal_and_transverse_speeds_km_per_s": [5.13, 2.5], "at_300_k_w_per_m_k": 0.94, "at_high_temperature_w_per_m_k": 1.1}, "thermodynamics": {"method": "Our harmonic sums over the same r²SCAN+rVV10 modes of our DFT code, at constant volume.", "known_error": "They weren't checked against measurements. They leave out anharmonicity, expansion, the glass transition and the configurational entropy.", "heat_capacity_j_per_g_k": {"100 K": 0.202, "150 K": 0.288, "200 K": 0.353, "250 K": 0.4, "300 K": 0.433, "400 K": 0.473, "500 K": 0.495, "600 K": 0.508}, "vibrational_entropy_at_300_k_j_per_k_and_mole_of_atoms": 22.9, "zero_point_energy_mev_per_atom": 59.1}, "vibrations": {"method": "Our sums over the same harmonic r²SCAN+rVV10 modes and Allen–Feldman diffusivities of our DFT code, with the cells pooled. A participation ratio is 1 where all atoms share a mode's energy equally.", "known_error": "They weren't checked against measurements. In four cells of various glasses, VASP's wavenumbers agreed within about 5 cm⁻¹ (root mean square). So small a cell describes the lowest band poorly, and overstates a localised mode's participation ratio.", "columns": ["per cent of the modes", "their mean diffusivity in mm²/s", "per cent of the conductivity at 300 K", "their mean participation ratio at Γ", "per cent of the infrared intensity at Γ, by the Born charges of every cell"], "by_wavenumber_per_cm": {"0 to 50": [2.0, 0.777, 6.3, 0.17, 0.3], "50 to 100": [10.4, 0.429, 18.2, 0.29, 1.2], "100 to 150": [13.9, 0.385, 21.6, 0.34, 2.2], "150 to 200": [9.9, 0.369, 14.3, 0.37, 3.5], "200 to 250": [8.6, 0.28, 9.1, 0.38, 4.4], "250 to 300": [6.7, 0.168, 4.1, 0.31, 7.1], "300 to 350": [6.0, 0.18, 3.7, 0.24, 16.4], "350 to 400": [6.7, 0.226, 4.8, 0.26, 19.7], "400 to 450": [6.9, 0.236, 4.8, 0.27, 16.9], "450 to 500": [6.7, 0.236, 4.3, 0.26, 10.4], "500 to 550": [7.0, 0.225, 4.0, 0.26, 7.9], "550 to 600": [6.6, 0.2, 3.0, 0.22, 5.0], "600 to 650": [5.4, 0.134, 1.5, 0.16, 3.0], "650 to 700": [2.6, 0.053, 0.3, 0.06, 1.3], "700 to 750": [0.7, 0.019, 0.0, 0.03, 0.6], "750 to 800": [0.1, 0.003, 0.0, 0.01, 0.1], "800 to 850": [0.1, 0.005, 0.0, 0.01, 0.1]}}, "dielectric_response": {"method": "Perturbation theory in r²SCAN+rVV10 by our DFT code, on a shifted 2×2×2 mesh, with the ions' part from the harmonic modes at Γ. One soft mode can dominate that part in a cell, so these are medians over every cell.", "known_error": "These weren't themselves checked against measurements. In 356 oxide cells both constants were a median 2% above those of a method in VASP, whose static constant erred by about 25% against measured oxides. That one was 1.6 to 1.8 times too high for five of nine films with much La or Zr, and only 0.4 to 0.6 of the four highest measured constants, those of Nb₂O₅, SrTa₂O₆, LaLuO₃ and a bismuth borate.", "electronic_dielectric_constant": 4.46, "static_dielectric_constant": 14.5, "mean_born_charges_e": {"In": 3.22, "O": -2.1, "Sn": 3.91, "Zn": 2.12}}, "notes_on_the_results": {"remarks": ["1 of the 6 melts showed Bragg peaks at first, and ended amorphous only when cooled again, faster."]}, "run_times": ["r²SCAN+rVV10 relaxation, perturbation theory with a field and Allen–Feldman sums in our DFT code, 6 runs (96 to 102 atoms): 577 to 663 s each on 16 vCPUs (AMD EPYC)."]}